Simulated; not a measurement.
{"series": "Ions by the loss of I from MBrI, in the gas", "what_changes": "the central atom, M", "about": "These values are gathered from the members' own records, and the series may have further members that aren't given here. A pair of members is compared in the methods that have both. The methods disagree on it if two put it in opposite orders, each by more than any stated margin, and it's otherwise too close to tell if one is within that margin. Signs are counted likewise. A percentage is null where the mean size is within the margin. Agreement between methods doesn't show that they're right.", "quantities": [{"quantity": "the threshold at 0 K of dissociative attachment, with the electron on what is lost, in eV", "methods_and_checks": ["A threshold is the least energy that an electron has to bring for the parts at rest, with no barrier or resonance calculated, and a negative one means that the step gives out energy. Single points in PySCF, in a triple-zeta basis with diffuse functions (quadruple zeta for CCSD(T)), on ωB97X-D3(BJ) structures, with a shared spin–orbit shift and, unless the value is vertical, zero-point energy. A member may never have been made. Each ion has the lowest form that any start reached. Other isomers weren't searched for, and may lie lower. Thresholds of attachment aren't checked against measurements."], "members": [{"member": "e⁻ + ZnBrI → ZnBr + I⁻", "ωB97M-V": 0.24, "PBE0-D3(BJ)": 0.24, "r²SCAN-D4": 0.2, "B2GP-PLYP-D3(BJ)": 0.28, "CCSD(T)": 0.33}, {"member": "e⁻ + BBrI → BBr + I⁻", "ωB97M-V": -1.13, "PBE0-D3(BJ)": -0.65, "r²SCAN-D4": -0.6, "B2GP-PLYP-D3(BJ)": -0.84, "CCSD(T)": -1.13}, {"member": "e⁻ + AlBrI → AlBr + I⁻", "ωB97M-V": -1.56, "PBE0-D3(BJ)": -1.19, "r²SCAN-D4": -1.07, "B2GP-PLYP-D3(BJ)": -1.27, "CCSD(T)": -1.42}, {"member": "e⁻ + GaBrI → GaBr + I⁻", "ωB97M-V": -2.11, "PBE0-D3(BJ)": -1.88, "r²SCAN-D4": -1.83, "B2GP-PLYP-D3(BJ)": -1.91, "CCSD(T)": -2.09}, {"member": "e⁻ + InBrI → InBr + I⁻", "ωB97M-V": -2.1, "PBE0-D3(BJ)": -1.95, "r²SCAN-D4": -1.91, "B2GP-PLYP-D3(BJ)": -2.02, "CCSD(T)": -2.15}, {"member": "e⁻ + CBrI → CBr + I⁻", "ωB97M-V": -1.01, "PBE0-D3(BJ)": -0.88, "r²SCAN-D4": -0.91, "B2GP-PLYP-D3(BJ)": -0.92, "CCSD(T)": -0.95}, {"member": "e⁻ + SiBrI → SiBr + I⁻", "ωB97M-V": -0.05, "PBE0-D3(BJ)": -0.03, "r²SCAN-D4": -0.08, "B2GP-PLYP-D3(BJ)": -0.02, "CCSD(T)": -0.12}, {"member": "e⁻ + GeBrI → GeBr + I⁻", "ωB97M-V": -0.31, "PBE0-D3(BJ)": -0.17, "r²SCAN-D4": -0.21, "B2GP-PLYP-D3(BJ)": -0.14, "CCSD(T)": -0.29}, {"member": "e⁻ + SnBrI → SnBr + I⁻", "ωB97M-V": -0.37, "PBE0-D3(BJ)": -0.24, "r²SCAN-D4": -0.28, "B2GP-PLYP-D3(BJ)": -0.17, "CCSD(T)": -0.32}], "agreement": {"margin": 0.05, "all methods": {"on_each_member's_sign": {"agree": 8, "disagree": 0, "too_close_to_tell": 1}, "on_each_pair's_order": {"agree": 33, "disagree": 1, "too_close_to_tell": 2}}, "PBE0-D3(BJ) against ωB97M-V": {"on_each_member's_sign": {"agree": 8, "disagree": 0, "too_close_to_tell": 1}, "on_each_pair's_order": {"agree": 34, "disagree": 1, "too_close_to_tell": 1}, "mean_difference": 0.183, "mean_absolute_difference_as_percent_of_the_mean_size": 18.6, "mean_absolute_difference_in_changes_between_members_as_percent_of_their_mean_size": 17.0}, "r²SCAN-D4 against ωB97M-V": {"on_each_member's_sign": {"agree": 8, "disagree": 0, "too_close_to_tell": 1}, "on_each_pair's_order": {"agree": 34, "disagree": 1, "too_close_to_tell": 1}, "mean_difference": 0.19, "mean_absolute_difference_as_percent_of_the_mean_size": 20.8, "mean_absolute_difference_in_changes_between_members_as_percent_of_their_mean_size": 22.9}, "B2GP-PLYP-D3(BJ) against ωB97M-V": {"on_each_member's_sign": {"agree": 8, "disagree": 0, "too_close_to_tell": 1}, "on_each_pair's_order": {"agree": 33, "disagree": 1, "too_close_to_tell": 2}, "mean_difference": 0.154, "mean_absolute_difference_as_percent_of_the_mean_size": 15.7, "mean_absolute_difference_in_changes_between_members_as_percent_of_their_mean_size": 11.4}, "CCSD(T) against ωB97M-V": {"on_each_member's_sign": {"agree": 8, "disagree": 0, "too_close_to_tell": 1}, "on_each_pair's_order": {"agree": 34, "disagree": 0, "too_close_to_tell": 2}, "mean_difference": 0.0289, "mean_absolute_difference_as_percent_of_the_mean_size": 5.6, "mean_absolute_difference_in_changes_between_members_as_percent_of_their_mean_size": 7.5}}}, {"quantity": "the threshold at 0 K of dissociative ionisation, in eV", "methods_and_checks": ["A threshold is the least energy that an electron has to bring for the parts at rest, with no barrier or resonance calculated, and a negative one means that the step gives out energy. Single points in PySCF, in a triple-zeta basis with diffuse functions (quadruple zeta for CCSD(T)), on ωB97X-D3(BJ) structures, with a shared spin–orbit shift and, unless the value is vertical, zero-point energy. A member may never have been made. Each ion has the lowest form that any start reached. Other isomers weren't searched for, and may lie lower. The check that follows covers only the members that are marked as within it. On 16 measured thresholds of dissociative ionisation (of halomethanes, three hydrides and three carbonyls), ωB97M-V is off by a mean of 0.25 eV (2.1%), which passes the limit of 3% that was set beforehand, as do its trends."], "members": [{"member": "e⁻ + ZnBrI → ZnBr⁺ + I + 2 e⁻", "ωB97M-V": 11.81, "PBE0-D3(BJ)": 11.93, "r²SCAN-D4": 12.09, "B2GP-PLYP-D3(BJ)": 11.86, "CCSD(T)": 11.9}, {"member": "e⁻ + BBrI → BBr⁺ + I + 2 e⁻", "ωB97M-V": 11.49, "PBE0-D3(BJ)": 11.77, "r²SCAN-D4": 11.71, "B2GP-PLYP-D3(BJ)": 11.55, "CCSD(T)": 11.53}, {"member": "e⁻ + AlBrI → AlBr⁺ + I + 2 e⁻", "ωB97M-V": 10.46, "PBE0-D3(BJ)": 10.72, "r²SCAN-D4": 10.74, "B2GP-PLYP-D3(BJ)": 10.59, "CCSD(T)": 10.58}, {"member": "e⁻ + GaBrI → GaBr⁺ + I + 2 e⁻", "ωB97M-V": 10.41, "PBE0-D3(BJ)": 10.61, "r²SCAN-D4": 10.72, "B2GP-PLYP-D3(BJ)": 10.54, "CCSD(T)": 10.48}, {"member": "e⁻ + InBrI → InBr⁺ + I + 2 e⁻", "ωB97M-V": 10.04, "PBE0-D3(BJ)": 10.16, "r²SCAN-D4": 10.25, "B2GP-PLYP-D3(BJ)": 10.13, "CCSD(T)": 10.05}, {"member": "e⁻ + CBrI → CBr⁺ + I + 2 e⁻", "note": "It's within the check.", "ωB97M-V": 10.6, "PBE0-D3(BJ)": 11.01, "r²SCAN-D4": 11.03, "B2GP-PLYP-D3(BJ)": 10.71, "CCSD(T)": 10.61}, {"member": "e⁻ + SiBrI → SiBr⁺ + I + 2 e⁻", "ωB97M-V": 9.98, "PBE0-D3(BJ)": 10.33, "r²SCAN-D4": 10.35, "B2GP-PLYP-D3(BJ)": 10.12, "CCSD(T)": 10.09}, {"member": "e⁻ + GeBrI → GeBr⁺ + I + 2 e⁻", "ωB97M-V": 9.87, "PBE0-D3(BJ)": 10.14, "r²SCAN-D4": 10.19, "B2GP-PLYP-D3(BJ)": 10.03, "CCSD(T)": 9.96}, {"member": "e⁻ + SnBrI → SnBr⁺ + I + 2 e⁻", "ωB97M-V": 9.66, "PBE0-D3(BJ)": 9.85, "r²SCAN-D4": 9.89, "B2GP-PLYP-D3(BJ)": 9.79, "CCSD(T)": 9.71}], "agreement": {"margin": 0.05, "all methods": {"on_each_member's_sign": {"agree": 9, "disagree": 0}, "on_each_pair's_order": {"agree": 32, "disagree": 1, "too_close_to_tell": 3}}, "PBE0-D3(BJ) against ωB97M-V": {"on_each_member's_sign": {"agree": 9, "disagree": 0}, "on_each_pair's_order": {"agree": 33, "disagree": 1, "too_close_to_tell": 2}, "mean_difference": 0.244, "mean_absolute_difference_as_percent_of_the_mean_size": 2.3, "mean_absolute_difference_in_changes_between_members_as_percent_of_their_mean_size": 13.9}, "r²SCAN-D4 against ωB97M-V": {"on_each_member's_sign": {"agree": 9, "disagree": 0}, "on_each_pair's_order": {"agree": 34, "disagree": 1, "too_close_to_tell": 1}, "mean_difference": 0.294, "mean_absolute_difference_as_percent_of_the_mean_size": 2.8, "mean_absolute_difference_in_changes_between_members_as_percent_of_their_mean_size": 10.2}, "B2GP-PLYP-D3(BJ) against ωB97M-V": {"on_each_member's_sign": {"agree": 9, "disagree": 0}, "on_each_pair's_order": {"agree": 34, "disagree": 0, "too_close_to_tell": 2}, "mean_difference": 0.111, "mean_absolute_difference_as_percent_of_the_mean_size": 1.1, "mean_absolute_difference_in_changes_between_members_as_percent_of_their_mean_size": 5.2}, "CCSD(T) against ωB97M-V": {"on_each_member's_sign": {"agree": 9, "disagree": 0}, "on_each_pair's_order": {"agree": 33, "disagree": 0, "too_close_to_tell": 3}, "mean_difference": 0.0656, "mean_absolute_difference_as_percent_of_the_mean_size": 0.6, "mean_absolute_difference_in_changes_between_members_as_percent_of_their_mean_size": 5.8}}}, {"quantity": "the threshold at 0 K of dissociative attachment, with the electron on what remains, in eV", "methods_and_checks": ["A threshold is the least energy that an electron has to bring for the parts at rest, with no barrier or resonance calculated, and a negative one means that the step gives out energy. Single points in PySCF, in a triple-zeta basis with diffuse functions (quadruple zeta for CCSD(T)), on ωB97X-D3(BJ) structures, with a shared spin–orbit shift and, unless the value is vertical, zero-point energy. A member may never have been made. Each ion has the lowest form that any start reached. Other isomers weren't searched for, and may lie lower. Thresholds of attachment aren't checked against measurements."], "members": [{"member": "e⁻ + ZnBrI → ZnBr⁻ + I", "ωB97M-V": 0.93, "PBE0-D3(BJ)": 1.07, "r²SCAN-D4": 1.08, "B2GP-PLYP-D3(BJ)": 1.01, "CCSD(T)": 1.03}, {"member": "e⁻ + BBrI → BBr⁻ + I", "ωB97M-V": 1.66, "PBE0-D3(BJ)": 1.95, "r²SCAN-D4": 1.97, "B2GP-PLYP-D3(BJ)": 1.87, "CCSD(T)": 1.64}, {"member": "e⁻ + AlBrI → AlBr⁻ + I", "ωB97M-V": 1.23, "PBE0-D3(BJ)": 1.38, "r²SCAN-D4": 1.49, "B2GP-PLYP-D3(BJ)": 1.42, "CCSD(T)": 1.24}, {"member": "e⁻ + GaBrI → GaBr⁻ + I", "ωB97M-V": 0.53, "PBE0-D3(BJ)": 0.71, "r²SCAN-D4": 0.74, "B2GP-PLYP-D3(BJ)": 0.72, "CCSD(T)": 0.54}, {"member": "e⁻ + InBrI → InBr⁻ + I", "ωB97M-V": 0.29, "PBE0-D3(BJ)": 0.42, "r²SCAN-D4": 0.44, "B2GP-PLYP-D3(BJ)": 0.4, "CCSD(T)": 0.25}, {"member": "e⁻ + CBrI → CBr⁻ + I", "ωB97M-V": 0.46, "PBE0-D3(BJ)": 0.55, "r²SCAN-D4": 0.47, "B2GP-PLYP-D3(BJ)": 0.53, "CCSD(T)": 0.53}, {"member": "e⁻ + SiBrI → SiBr⁻ + I", "ωB97M-V": 1.64, "PBE0-D3(BJ)": 1.52, "r²SCAN-D4": 1.45, "B2GP-PLYP-D3(BJ)": 1.61, "CCSD(T)": 1.46}, {"member": "e⁻ + GeBrI → GeBr⁻ + I", "ωB97M-V": 1.3, "PBE0-D3(BJ)": 1.39, "r²SCAN-D4": 1.33, "B2GP-PLYP-D3(BJ)": 1.45, "CCSD(T)": 1.25}, {"member": "e⁻ + SnBrI → SnBr⁻ + I", "ωB97M-V": 1.19, "PBE0-D3(BJ)": 1.3, "r²SCAN-D4": 1.23, "B2GP-PLYP-D3(BJ)": 1.39, "CCSD(T)": 1.18}], "agreement": {"margin": 0.05, "all methods": {"on_each_member's_sign": {"agree": 9, "disagree": 0}, "on_each_pair's_order": {"agree": 30, "disagree": 1, "too_close_to_tell": 5}}, "PBE0-D3(BJ) against ωB97M-V": {"on_each_member's_sign": {"agree": 9, "disagree": 0}, "on_each_pair's_order": {"agree": 33, "disagree": 0, "too_close_to_tell": 3}, "mean_difference": 0.118, "mean_absolute_difference_as_percent_of_the_mean_size": 14.1, "mean_absolute_difference_in_changes_between_members_as_percent_of_their_mean_size": 19.0}, "r²SCAN-D4 against ωB97M-V": {"on_each_member's_sign": {"agree": 9, "disagree": 0}, "on_each_pair's_order": {"agree": 31, "disagree": 1, "too_close_to_tell": 4}, "mean_difference": 0.108, "mean_absolute_difference_as_percent_of_the_mean_size": 14.6, "mean_absolute_difference_in_changes_between_members_as_percent_of_their_mean_size": 29.7}, "B2GP-PLYP-D3(BJ) against ωB97M-V": {"on_each_member's_sign": {"agree": 9, "disagree": 0}, "on_each_pair's_order": {"agree": 33, "disagree": 0, "too_close_to_tell": 3}, "mean_difference": 0.13, "mean_absolute_difference_as_percent_of_the_mean_size": 13.3, "mean_absolute_difference_in_changes_between_members_as_percent_of_their_mean_size": 15.2}, "CCSD(T) against ωB97M-V": {"on_each_member's_sign": {"agree": 9, "disagree": 0}, "on_each_pair's_order": {"agree": 32, "disagree": 0, "too_close_to_tell": 4}, "mean_difference": -0.0122, "mean_absolute_difference_as_percent_of_the_mean_size": 5.3, "mean_absolute_difference_in_changes_between_members_as_percent_of_their_mean_size": 14.8}}}]}